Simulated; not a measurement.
{"material": "amorphous Fe₇₃B₂₂W₅", "nominal_atomic_percent": {"B": 22.0, "Fe": 73.0, "W": 5.0}, "how_its_cells_were_made": "The learned potential PET-OMat-S 1.0 cooled 4 melts of about 100 atoms (starting temperature 2400 to 2700 K) at 67 to 74 K/ps, with its pressure corrected to DFT's, to 45% of their starting temperature, and then to 300 K in a few ps. VASP, in r²SCAN at one k-point, with collinear spin from a ferromagnetic start, then relaxed each glass's atoms and volume at 0 K. So fast a quench leaves more disorder than a real glass has, and the composition may really crystallise or unmix.", "cell": "Number 4 of 4. One cell's values scatter about the glass's.", "atoms_in_the_cell": {"B": 22, "Fe": 73, "W": 5}, "structure": {"method": "A learned potential's quench, relaxed in r²SCAN by VASP.", "cubic_cell_side_angstrom": 10.203, "positions_angstrom": {"B": [[1.78, 5.98, 2.92], [7.84, 9.19, 1.86], [8.65, 4.8, 4.3], [3.24, 8.36, 7.46], [4.54, 5.4, 4.77], [2.65, 3.07, 3.02], [4.65, 1.83, 6.18], [4.26, 2.34, 7.87], [1.49, 0.78, 7.65], [0.71, 6.71, 6.68], [7.15, 2.48, 2.74], [4.21, 0.36, 0.69], [0.12, 4.32, 4.57], [3.0, 5.55, 10.01], [7.07, 5.5, 0.17], [1.8, 0.6, 5.51], [8.31, 6.75, 9.93], [10.05, 6.64, 9.86], [9.46, 3.16, 9.56], [6.64, 10.1, 9.27], [5.88, 5.13, 9.08], [4.99, 7.59, 1.92]], "Fe": [[7.71, 5.33, 8.19], [5.85, 3.51, 1.43], [6.24, 8.63, 3.23], [6.77, 4.71, 5.28], [0.77, 4.08, 2.53], [2.46, 4.6, 4.37], [2.24, 10.09, 1.0], [5.66, 5.76, 2.96], [3.57, 6.86, 3.4], [1.46, 8.05, 2.38], [9.26, 7.39, 8.11], [1.28, 6.02, 0.94], [7.29, 6.99, 6.58], [5.47, 1.59, 9.76], [5.41, 5.63, 7.05], [9.9, 6.04, 3.2], [5.02, 5.99, 0.66], [7.95, 1.12, 6.15], [7.56, 9.19, 7.64], [3.49, 1.56, 4.29], [0.07, 1.66, 6.41], [3.32, 7.83, 0.54], [0.01, 5.01, 8.47], [7.11, 7.17, 1.48], [1.55, 10.13, 3.47], [5.49, 7.22, 4.98], [4.72, 3.59, 3.54], [6.15, 3.19, 7.51], [7.73, 6.71, 4.13], [2.91, 1.59, 9.28], [5.88, 0.71, 7.42], [5.53, 1.11, 2.47], [1.04, 2.35, 4.33], [7.33, 9.11, 5.3], [8.11, 1.42, 8.68], [2.48, 2.33, 6.55], [9.81, 9.85, 7.87], [6.52, 7.42, 9.05], [9.38, 7.5, 1.43], [7.67, 4.59, 2.52], [5.36, 0.11, 4.95], [9.21, 5.59, 6.05], [3.95, 9.41, 2.54], [9.11, 8.51, 3.46], [9.4, 8.06, 5.84], [7.53, 0.93, 0.87], [7.78, 0.59, 3.43], [9.13, 4.93, 0.55], [5.87, 9.23, 0.83], [8.77, 2.75, 4.27], [1.34, 8.94, 6.54], [3.48, 0.24, 6.95], [7.33, 3.46, 9.73], [1.66, 3.7, 0.09], [1.42, 1.83, 1.88], [8.34, 9.07, 10.0], [2.84, 4.39, 8.06], [5.24, 8.41, 6.94], [4.22, 6.73, 8.7], [9.81, 0.11, 4.82], [9.83, 10.08, 1.85], [4.18, 3.83, 6.01], [2.15, 9.48, 8.85], [1.19, 7.2, 4.63], [4.55, 9.42, 9.06], [6.27, 2.32, 4.88], [8.7, 3.4, 7.15], [3.28, 4.77, 1.85], [1.18, 4.54, 6.37], [4.37, 3.86, 9.68], [3.71, 2.24, 1.43], [0.81, 2.79, 8.25], [0.62, 8.57, 0.0]], "W": [[3.28, 8.88, 4.94], [0.24, 1.03, 9.9], [1.74, 6.94, 8.62], [9.21, 2.57, 1.58], [3.1, 6.5, 6.22]]}}, "density": {"method": "The volume that VASP's r²SCAN gave after the learned potential's quench.", "known_error": "Against 31 measured amorphous metals it was 3% high on average, and its root-mean-square error in a change was 9%.", "g_per_cm3": 8.18}}